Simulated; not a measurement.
{"material": "amorphous LaAlO₃", "defect": "Sb in place of Al", "method": "These results are calculated by density functional theory, in the hybrid HSE06 unless a key names another functional. The film is modelled by 6 periodic cells, with no surface, which were chosen from 8 for a low energy and a wide gap. First the learned potential PET-MAD-S 1.6 quenched them from the melt at about 60 K/ps, with springs to keep hot anions from pairing. r²SCAN then aged each by keeping whichever of over 100 local disturbances lowered it, and r²SCAN+rVV10 relaxed it to zero stress. Plain r²SCAN then relaxed its atoms once more. Each site is a random Al atom of a cell. The film only relaxes about the defect, and isn't melted or annealed with it, so an impurity that was there during growth may be bonded otherwise. Our plane-wave PAW DFT code relaxed each charge at fixed volume and spin, first in r²SCAN (500 eV) from distorted starts and from the neighbouring charges' structures, and then in HSE06 (450 eV) from the best of those, at the k-point (¼, ¼, ¼), with Γ too for the band edges. Spin–orbit coupling and zero-point motion are left out. Charged cells have Kumagai and Oba's correction, and vertical levels that of Gake et al., both in our own code, with the film's dielectric constants from perturbation theory in r²SCAN, at Γ in one to three of its cells.", "known_error": "In our tests, mostly on vacancies, H and main-group guests in oxides and nitrides, a site's thermodynamic level in HSE06 moved by 0.05 eV in VASP at the same structures (root mean square), by 0.2 in a cell four times as large, and by 0.2 with 60% more starts, which moved a mean of six sites by 0.1. Most hardly moved, and a few by 1 eV or more. Those starts moved HSE06's vertical levels by 0.4 eV, and formation energies in both HSE06 and r²SCAN by 0.2, apart from two sites in Si₃N₄. Where we compared them, HSE06's gaps of such cells lay from about 1.5 eV under measured ones (SiO₂ and AlN) to about 1 over (Nb₂O₅), so whether a level near an edge is in a real film's gap isn't settled.", "check_against_measurements": "In HSE06, eleven vertical levels in amorphous oxides were 0.9 eV from measured absorption, photoemission and detrapping energies (root mean square), which misses our bar of 0.6, though an absorption also has the attraction that these leave out. The error in a change was 1.2 eV, against 2.1 for predicting none. HSE06's thermodynamic levels in two silicate glasses failed against redox potentials in melts: under 80% of pairs were in order, and changes were worse than predicting none. A melt compensates each charge and these cells don't, and the errors follow the defect's charge, by about 1 eV for each unit.", "definitions": "A level is the Fermi level at which two relaxed charges are equal in energy, whatever barrier lies between them. A vertical level keeps the atoms of its first charge, and has no attraction between electron and hole. Each method's edges are its own highest filled and lowest empty levels of the same cell with nothing added. They can be tail states, and they and the film's own traps can lie on the miscoordinated atoms that a fast quench leaves. U is the level at which a charge gains an electron less that at which it loses one. It is given only at sites where every carrier is on or beside the defect, and the spin on the Sb changes in both steps with no bond between anions made or broken, so its mean needn't be the difference of the mean levels. A carrier counts as spread if under about half of it lies in a sphere of 15 atoms' volume. So small a cell can't hold a shallow, hydrogen-like state. A state with no unpaired electron is spin-restricted. Each method has its own state of each charge, which is the lowest that it found, except that one with a spread carrier has to be 0.7 eV lower to count, and one with a carrier trapped elsewhere 0.5 eV. Charges that weren't tried can be lower, as the film itself can trap further carriers. A bond is any contact within 0.45 Å of the covalent radii's sum that no third atom bridges at over 80°. Formation energies have the Fermi level at the method's own valence edge, and exchange atoms with rhombohedral Sb and fcc Al. They leave out what the glass itself gained, where undoing the defect shows a gain. If the Sb held all the change, its formal valence would be the charge plus 3.", "charges_tried": ["+2", "+1", "0", "−1"], "sites": 6, "levels": [{"charges": "+2/+1", "above_valence_edge_in_hse06_ev": {"mean": 2.83, "standard_deviation": 0.48, "sites": 6}, "below_conduction_edge_in_hse06_ev": {"mean": 2.44, "standard_deviation": 0.44, "sites": 6}, "above_valence_edge_by_site_in_hse06_ev": [2.36, 2.77, 3.62, 3.0, 2.91, 2.3], "above_valence_edge_in_r2scan_ev": {"mean": 1.95, "standard_deviation": 0.55, "sites": 6}}, {"charges": "+1/0", "above_valence_edge_in_hse06_ev": {"mean": 1.96, "standard_deviation": 0.29, "sites": 6}, "below_conduction_edge_in_hse06_ev": {"mean": 3.3, "standard_deviation": 0.23, "sites": 6}, "above_valence_edge_by_site_in_hse06_ev": [1.77, 2.01, 2.35, 2.22, 1.87, 1.55], "above_valence_edge_in_r2scan_ev": {"mean": 1.24, "standard_deviation": 0.29, "sites": 6}}, {"charges": "0/−1", "above_valence_edge_in_hse06_ev": {"mean": 4.27, "standard_deviation": 0.27, "sites": 6}, "below_conduction_edge_in_hse06_ev": {"mean": 1.0, "standard_deviation": 0.25, "sites": 6}, "above_valence_edge_by_site_in_hse06_ev": [4.28, 3.88, 4.4, 4.58, 4.45, 4.03], "above_valence_edge_in_r2scan_ev": {"mean": 3.42, "standard_deviation": 0.31, "sites": 6}}, {"charges": "+2/0", "above_valence_edge_in_hse06_ev": {"mean": 2.4, "standard_deviation": 0.38, "sites": 6}, "below_conduction_edge_in_hse06_ev": {"mean": 2.87, "standard_deviation": 0.33, "sites": 6}, "above_valence_edge_by_site_in_hse06_ev": [2.07, 2.39, 2.99, 2.61, 2.39, 1.93], "above_valence_edge_in_r2scan_ev": {"mean": 1.6, "standard_deviation": 0.41, "sites": 6}}], "vertical_levels": [{"from_charge": "+2", "to_charge": "+1", "above_valence_edge_in_hse06_ev": {"mean": 4.63, "standard_deviation": 0.25, "sites": 5}, "below_conduction_edge_in_hse06_ev": {"mean": 0.62, "standard_deviation": 0.22, "sites": 5}, "above_valence_edge_by_site_in_hse06_ev": [4.55, 4.83, null, 4.78, 4.78, 4.24], "notes_on_hse06": ["At 1 of the 6 sites there is no value, as a carrier lay away from the defect, the orbital nearest the gap wasn't the defect's, the changed state wasn't found on it, or a calculation failed. The mean leaves such sites out."]}, {"from_charge": "+1", "to_charge": "+2", "above_valence_edge_in_hse06_ev": {"mean": 0.81, "standard_deviation": 0.42, "sites": 6}, "below_conduction_edge_in_hse06_ev": {"mean": 4.46, "standard_deviation": 0.38, "sites": 6}, "above_valence_edge_by_site_in_hse06_ev": [0.14, 1.03, 1.32, 0.93, 0.89, 0.53]}, {"from_charge": "+1", "to_charge": "0", "above_valence_edge_in_hse06_ev": {"mean": 3.73, "standard_deviation": 0.3, "sites": 6}, "below_conduction_edge_in_hse06_ev": {"mean": 1.53, "standard_deviation": 0.24, "sites": 6}, "above_valence_edge_by_site_in_hse06_ev": [3.28, 3.92, 4.08, 3.92, 3.67, 3.53]}, {"from_charge": "0", "to_charge": "+1", "above_valence_edge_in_hse06_ev": {"mean": 0.54, "standard_deviation": 0.2, "sites": 5}, "below_conduction_edge_in_hse06_ev": {"mean": 4.74, "standard_deviation": 0.13, "sites": 5}, "above_valence_edge_by_site_in_hse06_ev": [0.41, 0.5, 0.73, 0.77, 0.31, null], "notes_on_hse06": ["At 1 of the 6 sites there is no value, as a carrier lay away from the defect, the orbital nearest the gap wasn't the defect's, the changed state wasn't found on it, or a calculation failed. The mean leaves such sites out."]}, {"from_charge": "0", "to_charge": "−1", "above_valence_edge_in_hse06_ev": {"mean": 5.44, "sites": 1}, "below_conduction_edge_in_hse06_ev": {"mean": -0.24, "sites": 1}, "above_valence_edge_by_site_in_hse06_ev": [null, null, null, null, null, 5.44], "notes_on_hse06": ["At 5 of the 6 sites there is no value, as a carrier lay away from the defect, the orbital nearest the gap wasn't the defect's, the changed state wasn't found on it, or a calculation failed. The mean leaves such sites out.", "At 1 of the 6 sites it lies within the conduction band."]}, {"from_charge": "−1", "to_charge": "0", "above_valence_edge_in_hse06_ev": {"mean": 2.11, "standard_deviation": 0.5, "sites": 6}, "below_conduction_edge_in_hse06_ev": {"mean": 3.16, "standard_deviation": 0.53, "sites": 6}, "above_valence_edge_by_site_in_hse06_ev": [2.69, 1.63, 1.79, 2.16, 2.71, 1.66]}], "u_by_charge_in_hse06_ev": {"+1": {"mean": -0.86, "standard_deviation": 0.25, "sites": 6}, "0": {"mean": 2.31, "standard_deviation": 0.29, "sites": 6}}, "states_in_hse06": [{"charge": "+2", "sites_where_it_is_the_lowest_of_the_charges_tried_somewhere_in_the_gap": 6, "sites_by_unpaired_electrons": {"0": 6}, "bonds_of_the_added_Sb": {"O": {"mean_number": 5.2, "mean_length_angstrom": 1.95}}, "formation_energy_in_r2scan_ev": {"mean": 2.29, "standard_deviation": 0.82, "sites": 6}}, {"charge": "+1", "sites_by_where_its_carriers_lie": {"on or beside the defect": 6}, "sites_where_it_is_the_lowest_of_the_charges_tried_somewhere_in_the_gap": 0, "sites_by_unpaired_electrons": {"1": 6}, "sites_by_element_with_most_spin": {"Sb": 6}, "spin_on_the_added_Sb_where_the_state_has_unpaired_electrons": {"mean": 0.37, "standard_deviation": 0.03, "sites": 6}, "bonds_of_the_added_Sb": {"O": {"mean_number": 4.8, "mean_length_angstrom": 2.04}}, "formation_energy_in_r2scan_ev": {"mean": 4.24, "standard_deviation": 0.31, "sites": 6}}, {"charge": "0", "sites_by_where_its_carriers_lie": {"on or beside the defect": 6}, "sites_where_it_is_the_lowest_of_the_charges_tried_somewhere_in_the_gap": 6, "sites_by_unpaired_electrons": {"0": 6}, "bonds_of_the_added_Sb": {"O": {"mean_number": 4.0, "mean_length_angstrom": 2.08}, "La": {"mean_number": 0.3, "mean_length_angstrom": 3.58}}, "formation_energy_in_r2scan_ev": {"mean": 5.48, "standard_deviation": 0.18, "sites": 6}}, {"charge": "−1", "sites_by_where_its_carriers_lie": {"on or beside the defect": 6}, "sites_where_it_is_the_lowest_of_the_charges_tried_somewhere_in_the_gap": 6, "sites_by_unpaired_electrons": {"1": 6}, "sites_by_element_with_most_spin": {"Sb": 6}, "spin_on_the_added_Sb_where_the_state_has_unpaired_electrons": {"mean": 0.52, "standard_deviation": 0.07, "sites": 6}, "bonds_of_the_added_Sb": {"O": {"mean_number": 2.5, "mean_length_angstrom": 2.05}, "La": {"mean_number": 0.3, "mean_length_angstrom": 3.5}}, "formation_energy_in_r2scan_ev": {"mean": 8.89, "standard_deviation": 0.33, "sites": 6}}], "film": {"cells": 6, "atoms_in_a_cell": {"Al": 21, "La": 21, "O": 63}, "atoms_of_all_its_cells_by_number_of_bonds_in_r2scan": {"Al": {"4": 109, "5": 17}, "La": {"5": 3, "6": 33, "7": 62, "8": 23, "9": 5}, "O": {"3": 127, "4": 239, "5": 12}}, "density_in_r2scan_rvv10_g_per_cm3": 4.96, "static_dielectric_constant_in_r2scan": 16.1, "electronic_dielectric_constant_in_r2scan": 3.51, "gap_in_hse06_ev": 5.27, "gap_in_r2scan_ev": 4.18, "cells_found_to_trap_one_hole_stably_with_nothing_added_in_hse06": "6 of 6", "level_of_that_hole_above_valence_edge_in_hse06_ev": {"mean": 0.91, "standard_deviation": 0.12, "sites": 6}, "cells_found_to_trap_one_electron_stably_with_nothing_added_in_hse06": "6 of 6", "level_of_that_electron_above_valence_edge_in_hse06_ev": {"mean": 4.81, "standard_deviation": 0.15, "sites": 6}}, "run_times": ["a batch of r²SCAN relaxations in our DFT code, 153 runs (105 atoms): 17 to 1,567 s each on 16 vCPUs (AMD EPYC, Intel Xeon).", "a batch of r²SCAN single points in our DFT code, 6 runs (105 atoms): 11 to 14 s each on 16 vCPUs (AMD EPYC).", "a batch of HSE06 relaxations in our DFT code, 40 runs (105 atoms): 88 to 787 s each on 16 vCPUs (AMD EPYC, Intel Xeon).", "a batch of HSE06 single points in our DFT code, 12 runs (105 atoms): 31 to 980 s each on 16 vCPUs (AMD EPYC)."]}